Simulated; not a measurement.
{"formula": "CePdGa6", "space_group": "P4/mmm", "property": "surface energy and work function", "of": {"face": "(0 0 1)", "termination": "half a plane of Ce, with Ga at 1.20 Å beneath it as cut"}, "method": {"name": "r²SCAN on a slab", "program": "dft", "known_error": "In our r²SCAN tests on four faces of Fe and Ni, work functions were 0.25 to 1.0 eV too low, and Fe's mean surface energy matched measurement; other magnets' are untested."}, "notes": ["The slab was started in the crystal's magnetic order, and no other was tried at the face.", "Its f electrons can settle in other orbitals than the crystal's, which isn't checked directly. In our tests that moved a metal's surface energy by about 0.1 J/m², and made an oxide's far too high.", "The surface stress is rough: in our test on one face of a metal, it went from 0.8 to 1.9 N/m with the mesh and the thickness.", "The moments are sizes, for each element's outermost atoms, however deep those lie. Each is within a sphere whose radius is about 0.4 of its atom's shortest bond, so a change in that bond at the face changes the value by that alone.", "The cut leaves half of one plane on each side, and a face that ends in a whole plane can have very different values.", "The cut breaks 42.0 Ce–Ga (3.31 to 3.39 Å) and 5.3 Ga–Ga (2.39 Å) bonds per nm², for the two new faces together.", "The slab is bare and stoichiometric. A learned potential (PET-OMat) chose its cut and starting positions, from which r²SCAN relaxed it. A reconstruction may have been missed, and no other thickness was tried.", "The remaining notes are on the crystal's structure and ground state.", "r²SCAN leaves the 4f electron of trivalent Ce at the Fermi level, which can make an insulator a metal. A partly filled 4f shell has several states in r²SCAN, and a calculation can end in one that is up to 0.1 eV per atom above the lowest.", "r²SCAN can give a metal moments that are too large, or that the real one lacks, and can choose the wrong order."], "caution": "Some of these results are doubtful; see the notes after them.", "values": {"surface_energy_J_per_m2": 1.17, "work_function_eV": 3.44, "tensile_surface_stress_averaged_over_directions_N_per_m": 2.2, "outer_atoms_move_out_from_slab_middle_A": {"Ce": -0.42}, "moment_within_spheres_of_topmost_atoms_μB": {"Ce": 0.98}, "their_moment_within_spheres_in_the_crystal_μB": {"Ce": 1.01}}, "structure": {"cell": {"a": 4.363, "c": 7.866}, "sites": [["Ce", "1a", 0, 0, 0], ["Pd", "1b", 0, 0, 0.5], ["Ga", "2h", 0.5, 0.5, 0.1522], ["Ga", "4i", 0, 0.5, 0.3282]], "relaxed_in": "r²SCAN", "starting_structure": "a calculated one from the Materials Project", "slab": {"atoms": 32, "thickness_A": 15.7, "surface_cell": {"a": 4.38, "b": 8.69, "gamma": 90.0}}}, "ground_state": {"method": "r²SCAN", "program": "dft", "energy_above_hull_meV_per_atom": 0, "magnetic_order": "ferromagnetic", "kind_of_order_is_decided_in_this_method": false}, "notes_on_the_results": {"notes": ["Those differ slightly, which adds to the error of any difference between the runs, and can by itself fail a check.", "The final run lies 0.02 J/m² below the end of the relaxation, so it may be in another state of its spins or orbitals, in which the atoms weren't relaxed.", "The final run leaves forces of up to 0.11 eV/Å, so the moves are rough.", "The remaining notes are on the crystal's structure and ground state.", "The magnetic order is undecided, since the lowest states are too close to rank with confidence.", "A distortion to a lower symmetry strains the crystal by up to 0.5%, which is averaged out in the structure that is given."]}, "run_times": {"this_property": ["The learned potential PET-OMat, first guess at the structure, which DFT may not use (16 atoms): 9 s on 4 vCPUs (AMD EPYC).", "The learned potential PET-OMat, screening and relaxations of candidate slabs, 3 runs (at most 96 atoms): from 36 s (1 face) to 5.7 min (12 faces) on 16 vCPUs, summing to 8.7 min.", "r²SCAN relaxation in a fixed cell (64 atoms, 15 k-points, spin-polarised, cell with vacuum, 10 steps): 20 min on 16 vCPUs (Intel Xeon).", "r²SCAN single point, 2 runs (spin-polarised): 9.0 min (16 atoms, 805 k-points) and 18 min (64 atoms, 35 k-points, cell with vacuum) on 16 vCPUs (Intel Xeon).", "r²SCAN relaxation in a fixed cell, 2 runs (spin-polarised, cell with vacuum): 19 min (32 atoms, 45 k-points, 5 steps) and 61 min (48 atoms, 25 k-points, 6 steps) on 16 vCPUs (Intel Xeon).", "r²SCAN single point, 4 runs (spin-polarised): from 6.1 min (16 atoms, 735 k-points) to 73 min (48 atoms, 49 k-points, cell with vacuum) on 16 vCPUs (Intel Xeon), summing to 1.8 h.", "Together these used 64 vCPU-hours.", "These runs were for 3 cuts of its faces together."]}}